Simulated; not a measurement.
{"material": "amorphous Nb₀.₆P₀.₄O₂.₅ on GaN", "family": "amorphous insulators on GaN and silicon carbide", "design": {"channel": "GaN", "host": "Nb", "guest": "P", "share": 0.4, "nitrogen": 0}, "what": "one periodic stack of amorphous Nb₀.₆P₀.₄O₂.₅ and GaN(0001), with two interfaces", "formula": "Ga120Nb18H18N120O84P12", "method": "Quenched from the melt with the learned potential PET-MAD, and partly relaxed in r²SCAN with the channel's inner planes held. The barriers use this stack's line-up, HSE06 edges for the channel, and dielectric-dependent PBE0 edges for the vibrating glass. The channel is two mirrored halves, whose backs are capped with hydrogen and face each other across a gap.", "check_against_measurements": {"summary": "Barriers for holes were compared with 18 photoemission values from three groups, mostly of simple oxides on GaN. A change of insulator within one group's values was 0.63 eV off, against 1.03 eV for predicting no change, but among the metal oxides alone it was hardly better than predicting no change. Barriers for electrons failed the same check (1.6 eV off, no better than no change), and oxynitrides, the interface's own dipole and the other properties are unchecked.", "properties": {"barrier for holes": {"bar": "missed, with an error in a change of 0.63 eV, where 0.5 was allowed and predicting no change gives 1.03", "least_change_taken_as_resolved": "0.65 eV"}}, "failed": {"barrier for electrons": "an error in a change of 1.63 eV, against a bar of 0.50 and 1.60 for predicting no change"}}, "known_limit": "Against 12 measured cases on GaN and SiC, ten of this method's conduction edges were within about 0.8 eV, as often high as low. MgO's was about 3 eV too low, and that of an oxide of Al and Ti 1.5 eV too high. So a change in the barrier for electrons between insulators was no better than predicting none.", "caveats": ["By our own rule, a cell is partly crystallised if its cations' strongest Bragg peak is over half a perfect crystal's. Glassy ones have 0.15 to 0.4 of it, and some lie between.", "The hybrid's gaps of these glasses can miss those of real films by about 2 eV either way. Silica's is 9.9 eV against a measured 8.9 (Afanas'ev and Stesmans, 2000), and MgO's barriers on GaN are 2.3 eV for holes and 0.1 for electrons, against a measured 1.2 and 2.8 (Supardan and colleagues, 2019)."], "quench_ps": 13.8, "partly_crystallised": false, "strongest_bragg_peak_of_the_cations": 0.236, "barriers_ev": {"electrons": 1.365, "holes": 1.246}, "r2scan_gap_at_one_k_point_ev": 2.253, "largest_force_left_ev_angstrom": 0.211, "structure_from_learned_potential": {"lattice_angstrom": [[9.567, 5.524, 0.0], [-9.567, 5.524, 0.0], [0.0, 0.0, 49.539]], "sites_fractional": [["Ga", 0.9955, 0.499, 0.5647], ["Ga", 0.1663, 0.8329, 0.5673], ["Ga", 0.9948, 0.003, 0.5685], ["Ga", 0.162, 0.3398, 0.5671], ["Ga", 0.3332, 0.6683, 0.5633], ["Ga", 0.3318, 0.1684, 0.5676], ["Ga", 0.5002, 0.5038, 0.5654], ["Ga", 0.6645, 0.8342, 0.5637], ["Ga", 0.4965, 0.0011, 0.5674], ["Ga", 0.6652, 0.3335, 0.5656], ["Ga", 0.8269, 0.6688, 0.5672], ["Ga", 0.827, 0.1646, 0.5649], ["N", 0.1627, 0.666, 0.5528], ["N", 0.3293, 0.001, 0.5539], ["N", 0.1647, 0.1708, 0.5559], ["N", 0.331, 0.4992, 0.5532], ["N", 0.499, 0.8384, 0.5527], ["N", 0.4975, 0.3348, 0.5538], ["N", 0.6649, 0.6674, 0.5515], ["N", 0.8322, 0.0004, 0.5526], ["N", 0.6617, 0.1656, 0.5528], ["N", 0.83, 0.5034, 0.554], ["N", 0.9987, 0.8359, 0.5559], ["N", 0.9948, 0.3315, 0.5527], ["Ga", 0.1658, 0.667, 0.5136], ["Ga", 0.333, 0.0001, 0.5145], ["Ga", 0.1664, 0.1671, 0.5151], ["Ga", 0.333, 0.4992, 0.5137], ["Ga", 0.5005, 0.835, 0.5135], ["Ga", 0.4994, 0.3333, 0.5142], ["Ga", 0.6668, 0.6665, 0.5132], ["Ga", 0.8339, 0.0001, 0.5137], ["Ga", 0.6657, 0.166, 0.5138], ["Ga", 0.8325, 0.5007, 0.5141], ["Ga", 0.9999, 0.8339, 0.5151], ["Ga", 0.9996, 0.3328, 0.5136], ["N", 0.0, 0.5, 0.501], ["N", 0.1667, 0.8333, 0.501], ["N", 0.0, 0.0, 0.501], ["N", 0.1667, 0.3333, 0.501], ["N", 0.3333, 0.6667, 0.501], ["N", 0.3333, 0.1667, 0.501], ["N", 0.5, 0.5, 0.501], ["N", 0.6667, 0.8333, 0.501], ["N", 0.5, 0.0, 0.501], ["N", 0.6667, 0.3333, 0.501], ["N", 0.8333, 0.6667, 0.501], ["N", 0.8333, 0.1667, 0.501], ["Ga", 0.0, 0.5, 0.4615], ["Ga", 0.1667, 0.8333, 0.4615], ["Ga", 0.0, 0.0, 0.4615], ["Ga", 0.1667, 0.3333, 0.4615], ["Ga", 0.3333, 0.6667, 0.4615], ["Ga", 0.3333, 0.1667, 0.4615], ["Ga", 0.5, 0.5, 0.4615], ["Ga", 0.6667, 0.8333, 0.4615], ["Ga", 0.5, 0.0, 0.4615], ["Ga", 0.6667, 0.3333, 0.4615], ["Ga", 0.8333, 0.6667, 0.4615], ["Ga", 0.8333, 0.1667, 0.4615], ["N", 0.1667, 0.6667, 0.4486], ["N", 0.3333, 1.0, 0.4486], ["N", 0.1667, 0.1667, 0.4486], ["N", 0.3333, 0.5, 0.4486], ["N", 0.5, 0.8333, 0.4486], ["N", 0.5, 0.3333, 0.4486], ["N", 0.6667, 0.6667, 0.4486], ["N", 0.8333, 1.0, 0.4486], ["N", 0.6667, 0.1667, 0.4486], ["N", 0.8333, 0.5, 0.4486], ["N", 0.0, 0.8333, 0.4486], ["N", 1.0, 0.3333, 0.4486], ["Ga", 0.1667, 0.6667, 0.4091], ["Ga", 0.3333, 1.0, 0.4091], ["Ga", 0.1667, 0.1667, 0.4091], ["Ga", 0.3333, 0.5, 0.4091], ["Ga", 0.5, 0.8333, 0.4091], ["Ga", 0.5, 0.3333, 0.4091], ["Ga", 0.6667, 0.6667, 0.4091], ["Ga", 0.8333, 1.0, 0.4091], ["Ga", 0.6667, 0.1667, 0.4091], ["Ga", 0.8333, 0.5, 0.4091], ["Ga", 0.0, 0.8333, 0.4091], ["Ga", 1.0, 0.3333, 0.4091], ["N", 0.0, 0.5, 0.3962], ["N", 0.1667, 0.8333, 0.3962], ["N", 0.0, 0.0, 0.3962], ["N", 0.1667, 0.3333, 0.3962], ["N", 0.3333, 0.6667, 0.3962], ["N", 0.3333, 0.1667, 0.3962], ["N", 0.5, 0.5, 0.3962], ["N", 0.6667, 0.8333, 0.3962], ["N", 0.5, 0.0, 0.3962], ["N", 0.6667, 0.3333, 0.3962], ["N", 0.8333, 0.6667, 0.3962], ["N", 0.8333, 0.1667, 0.3962], ["Ga", 0.0, 0.5, 0.3567], ["Ga", 0.1667, 0.8333, 0.3567], ["Ga", 0.0, 0.0, 0.3567], ["Ga", 0.1667, 0.3333, 0.3567], ["Ga", 0.3333, 0.6667, 0.3567], ["Ga", 0.3333, 0.1667, 0.3567], ["Ga", 0.5, 0.5, 0.3567], ["Ga", 0.6667, 0.8333, 0.3567], ["Ga", 0.5, 0.0, 0.3567], ["Ga", 0.6667, 0.3333, 0.3567], ["Ga", 0.8333, 0.6667, 0.3567], ["Ga", 0.8333, 0.1667, 0.3567], ["N", 0.1667, 0.6667, 0.3437], ["N", 0.3333, 1.0, 0.3437], ["N", 0.1667, 0.1667, 0.3437], ["N", 0.3333, 0.5, 0.3437], ["N", 0.5, 0.8333, 0.3437], ["N", 0.5, 0.3333, 0.3437], ["N", 0.6667, 0.6667, 0.3437], ["N", 0.8333, 1.0, 0.3437], ["N", 0.6667, 0.1667, 0.3437], ["N", 0.8333, 0.5, 0.3437], ["N", 0.0, 0.8333, 0.3437], ["N", 1.0, 0.3333, 0.3437], ["H", 0.3333, 1.0, 0.3232], ["H", 0.1667, 0.1667, 0.3232], ["H", 0.3333, 0.5, 0.3232], ["H", 0.5, 0.8333, 0.3232], ["H", 0.6667, 0.6667, 0.3232], ["H", 0.6667, 0.1667, 0.3232], ["H", 0.8333, 0.5, 0.3232], ["H", 0.0, 0.8333, 0.3232], ["H", 1.0, 0.3333, 0.3232], ["Ga", 0.0003, 0.4997, 0.0003], ["Ga", 0.1691, 0.8328, 0.997], ["Ga", 0.9968, 0.0003, 0.9974], ["Ga", 0.1714, 0.3389, 0.9993], ["Ga", 0.335, 0.6686, 0.0028], ["Ga", 0.3373, 0.1709, 0.9989], ["Ga", 0.5016, 0.5036, 0.0024], ["Ga", 0.6691, 0.8351, 0.0026], ["Ga", 0.5041, 0.005, 0.0], ["Ga", 0.6721, 0.3374, 0.0037], ["Ga", 0.8329, 0.6689, 0.002], ["Ga", 0.8332, 0.1627, 0.9983], ["N", 0.1661, 0.668, 0.0125], ["N", 0.3333, 0.0011, 0.0113], ["N", 0.168, 0.1679, 0.0103], ["N", 0.3334, 0.5008, 0.015], ["N", 0.5013, 0.8385, 0.0131], ["N", 0.5015, 0.3354, 0.0134], ["N", 0.6673, 0.6677, 0.0145], ["N", 0.8371, 0.0023, 0.014], ["N", 0.6709, 0.1682, 0.0133], ["N", 0.8375, 0.504, 0.0145], ["N", 0.0047, 0.8373, 0.0111], ["N", 0.0007, 0.3318, 0.0114], ["Ga", 0.166, 0.6672, 0.0522], ["Ga", 0.3329, 0.9997, 0.0516], ["Ga", 0.1665, 0.1666, 0.0513], ["Ga", 0.3328, 0.4994, 0.0534], ["Ga", 0.5005, 0.8345, 0.0528], ["Ga", 0.4995, 0.3332, 0.0529], ["Ga", 0.6668, 0.6667, 0.0534], ["Ga", 0.8349, 0.0012, 0.0526], ["Ga", 0.6678, 0.166, 0.0526], ["Ga", 0.8345, 0.5009, 0.0533], ["Ga", 0.0017, 0.835, 0.0515], ["Ga", 0.9998, 0.3326, 0.0517], ["N", 0.0, 0.5, 0.0653], ["N", 0.1667, 0.8333, 0.0653], ["N", 0.0, 0.0, 0.0653], ["N", 0.1667, 0.3333, 0.0653], ["N", 0.3333, 0.6667, 0.0653], ["N", 0.3333, 0.1667, 0.0653], ["N", 0.5, 0.5, 0.0653], ["N", 0.6667, 0.8333, 0.0653], ["N", 0.5, 0.0, 0.0653], ["N", 0.6667, 0.3333, 0.0653], ["N", 0.8333, 0.6667, 0.0653], ["N", 0.8333, 0.1667, 0.0653], ["Ga", 0.0, 0.5, 0.1049], ["Ga", 0.1667, 0.8333, 0.1049], ["Ga", 0.0, 0.0, 0.1049], ["Ga", 0.1667, 0.3333, 0.1049], ["Ga", 0.3333, 0.6667, 0.1049], ["Ga", 0.3333, 0.1667, 0.1049], ["Ga", 0.5, 0.5, 0.1049], ["Ga", 0.6667, 0.8333, 0.1049], ["Ga", 0.5, 0.0, 0.1049], ["Ga", 0.6667, 0.3333, 0.1049], ["Ga", 0.8333, 0.6667, 0.1049], ["Ga", 0.8333, 0.1667, 0.1049], ["N", 0.1667, 0.6667, 0.1178], ["N", 0.3333, 1.0, 0.1178], ["N", 0.1667, 0.1667, 0.1178], ["N", 0.3333, 0.5, 0.1178], ["N", 0.5, 0.8333, 0.1178], ["N", 0.5, 0.3333, 0.1178], ["N", 0.6667, 0.6667, 0.1178], ["N", 0.8333, 1.0, 0.1178], ["N", 0.6667, 0.1667, 0.1178], ["N", 0.8333, 0.5, 0.1178], ["N", 0.0, 0.8333, 0.1178], ["N", 1.0, 0.3333, 0.1178], ["Ga", 0.1667, 0.6667, 0.1573], ["Ga", 0.3333, 1.0, 0.1573], ["Ga", 0.1667, 0.1667, 0.1573], ["Ga", 0.3333, 0.5, 0.1573], ["Ga", 0.5, 0.8333, 0.1573], ["Ga", 0.5, 0.3333, 0.1573], ["Ga", 0.6667, 0.6667, 0.1573], ["Ga", 0.8333, 1.0, 0.1573], ["Ga", 0.6667, 0.1667, 0.1573], ["Ga", 0.8333, 0.5, 0.1573], ["Ga", 0.0, 0.8333, 0.1573], ["Ga", 1.0, 0.3333, 0.1573], ["N", 0.0, 0.5, 0.1702], ["N", 0.1667, 0.8333, 0.1702], ["N", 0.0, 0.0, 0.1702], ["N", 0.1667, 0.3333, 0.1702], ["N", 0.3333, 0.6667, 0.1702], ["N", 0.3333, 0.1667, 0.1702], ["N", 0.5, 0.5, 0.1702], ["N", 0.6667, 0.8333, 0.1702], ["N", 0.5, 0.0, 0.1702], ["N", 0.6667, 0.3333, 0.1702], ["N", 0.8333, 0.6667, 0.1702], ["N", 0.8333, 0.1667, 0.1702], ["Ga", 0.0, 0.5, 0.2097], ["Ga", 0.1667, 0.8333, 0.2097], ["Ga", 0.0, 0.0, 0.2097], ["Ga", 0.1667, 0.3333, 0.2097], ["Ga", 0.3333, 0.6667, 0.2097], ["Ga", 0.3333, 0.1667, 0.2097], ["Ga", 0.5, 0.5, 0.2097], ["Ga", 0.6667, 0.8333, 0.2097], ["Ga", 0.5, 0.0, 0.2097], ["Ga", 0.6667, 0.3333, 0.2097], ["Ga", 0.8333, 0.6667, 0.2097], ["Ga", 0.8333, 0.1667, 0.2097], ["N", 0.1667, 0.6667, 0.2226], ["N", 0.3333, 1.0, 0.2226], ["N", 0.1667, 0.1667, 0.2226], ["N", 0.3333, 0.5, 0.2226], ["N", 0.5, 0.8333, 0.2226], ["N", 0.5, 0.3333, 0.2226], ["N", 0.6667, 0.6667, 0.2226], ["N", 0.8333, 1.0, 0.2226], ["N", 0.6667, 0.1667, 0.2226], ["N", 0.8333, 0.5, 0.2226], ["N", 0.0, 0.8333, 0.2226], ["N", 1.0, 0.3333, 0.2226], ["H", 0.3333, 1.0, 0.2432], ["H", 0.1667, 0.1667, 0.2432], ["H", 0.3333, 0.5, 0.2432], ["H", 0.5, 0.8333, 0.2432], ["H", 0.6667, 0.6667, 0.2432], ["H", 0.6667, 0.1667, 0.2432], ["H", 0.8333, 0.5, 0.2432], ["H", 0.0, 0.8333, 0.2432], ["H", 1.0, 0.3333, 0.2432], ["O", 0.7913, 0.0872, 0.9088], ["O", 0.1842, 0.8213, 0.9594], ["Nb", 0.1302, 0.2846, 0.8422], ["O", 0.5908, 0.5829, 0.9077], ["O", 0.6664, 0.1736, 0.7251], ["Nb", 0.6923, 0.5137, 0.8839], ["O", 0.8059, 0.2935, 0.8694], ["Nb", 0.5179, 0.0724, 0.6962], ["O", 0.082, 0.7207, 0.7147], ["O", 0.3577, 0.0422, 0.8684], ["O", 0.2708, 0.4571, 0.8517], ["O", 0.4219, 0.615, 0.6785], ["O", 0.5712, 0.9332, 0.6927], ["O", 0.1505, 0.5599, 0.6385], ["Nb", 0.5877, 0.8101, 0.667], ["O", 0.8123, 0.1218, 0.9619], ["O", 0.653, 0.3004, 0.6024], ["O", 0.642, 0.6894, 0.6431], ["O", 0.8685, 0.112, 0.774], ["O", 0.1857, 0.6435, 0.9031], ["P", 0.5943, 0.389, 0.6773], ["O", 0.4453, 0.6664, 0.8814], ["P", 0.8947, 0.4261, 0.852], ["O", 0.9954, 0.9323, 0.8658], ["O", 0.3825, 0.1977, 0.9613], ["O", 0.0633, 0.1532, 0.6547], ["Nb", 0.1925, 0.0648, 0.8741], ["O", 0.5702, 0.0225, 0.8734], ["Nb", 0.2509, 0.6127, 0.8692], ["Nb", 0.967, 0.1077, 0.7398], ["O", 0.5206, 0.0516, 0.9627], ["P", 0.5121, 0.6639, 0.9081], ["O", 0.2008, 0.1626, 0.8401], ["O", 0.9699, 0.4919, 0.9633], ["O", 0.6605, 0.8085, 0.6004], ["Nb", 0.9, 0.1003, 0.6287], ["O", 0.7548, 0.9702, 0.6505], ["O", 0.5381, 0.2671, 0.697], ["O", 0.3754, 0.8993, 0.9074], ["O", 0.7581, 0.11, 0.8271], ["O", 0.0492, 0.4745, 0.8574], ["P", 0.8008, 0.29, 0.7385], ["P", 0.3499, 0.5234, 0.9553], ["O", 0.5465, 0.3421, 0.6488], ["O", 0.8644, 0.3942, 0.8221], ["O", 0.9217, 0.2657, 0.7318], ["P", 0.0592, 0.4281, 0.6205], ["O", 0.8058, 0.6917, 0.7281], ["Nb", 0.8478, 0.5291, 0.9442], ["Nb", 0.5053, 0.1756, 0.6226], ["O", 0.3404, 0.6873, 0.6], ["O", 0.6845, 0.8374, 0.9663], ["Nb", 0.2784, 0.7537, 0.6266], ["O", 0.8076, 0.1348, 0.6015], ["Nb", 0.1441, 0.8821, 0.6884], ["O", 0.5132, 0.1559, 0.9075], ["O", 0.7746, 0.71, 0.8708], ["O", 0.5917, 0.8057, 0.9201], ["O", 0.1076, 0.1379, 0.7581], ["P", 0.8128, 0.8338, 0.7191], ["P", 0.3916, 0.4795, 0.6929], ["Nb", 0.7771, 0.1037, 0.873], ["O", 0.3361, 0.9699, 0.7074], ["P", 0.1519, 0.1937, 0.6799], ["O", 0.2, 0.0832, 0.6823], ["O", 0.5137, 0.0934, 0.659], ["O", 0.3562, 0.1735, 0.6051], ["O", 0.1551, 0.9256, 0.9052], ["O", 0.8089, 0.6405, 0.9652], ["O", 0.9653, 0.9951, 0.9605], ["O", 0.7825, 0.9073, 0.7419], ["O", 0.713, 0.7931, 0.6956], ["O", 0.5568, 0.3969, 0.8649], ["Nb", 0.854, 0.2235, 0.7999], ["O", 0.976, 0.0244, 0.6053], ["O", 0.149, 0.3822, 0.6039], ["O", 0.4779, 0.5164, 0.9655], ["O", 0.6819, 0.3446, 0.9658], ["O", 0.8579, 0.5331, 0.8628], ["O", 0.2868, 0.344, 0.6741], ["O", 0.5385, 0.4856, 0.6878], ["O", 0.4792, 0.0096, 0.6049], ["O", 0.2147, 0.3872, 0.9621], ["O", 0.9636, 0.308, 0.639], ["O", 0.2863, 0.7481, 0.8483], ["O", 0.1844, 0.8141, 0.6043], ["O", 0.4551, 0.8197, 0.6459], ["Nb", 0.171, 0.7895, 0.9219], ["P", 0.8499, 0.8628, 0.879], ["O", 0.7685, 0.9263, 0.8654], ["O", 0.983, 0.1965, 0.8659], ["O", 0.0803, 0.2056, 0.7046], ["O", 0.968, 0.6603, 0.9194], ["O", 0.5245, 0.5418, 0.6022], ["P", 0.6542, 0.6763, 0.6127], ["Nb", 0.8036, 0.9689, 0.9423], ["Nb", 0.5328, 0.2013, 0.9454], ["O", 0.9508, 0.75, 0.6786], ["O", 0.7785, 0.2931, 0.769], ["O", 0.754, 0.481, 0.6793], ["O", 0.3484, 0.4597, 0.7209], ["O", 0.8408, 0.4384, 0.7271], ["O", 0.8634, 0.8879, 0.9095], ["Nb", 0.8916, 0.6122, 0.7068], ["O", 0.0478, 0.297, 0.8101], ["O", 0.9687, 0.9405, 0.7136], ["O", 0.7054, 0.4173, 0.9171], ["P", 0.4526, 0.0244, 0.8887], ["O", 0.7875, 0.6718, 0.6042], ["O", 0.3429, 0.6505, 0.9659], ["O", 0.2228, 0.1984, 0.8954], ["O", 0.9782, 0.4731, 0.6017], ["O", 0.3694, 0.5494, 0.9244], ["O", 0.214, 0.8388, 0.6601]]}, "structure_after_r2scan": {"lattice_angstrom": [[9.567, 5.524, 0.0], [-9.567, 5.524, 0.0], [0.0, 0.0, 49.539]], "sites_fractional": [["Ga", 0.9981, 0.4971, 0.5654], ["Ga", 0.1676, 0.8308, 0.5669], ["Ga", 0.9976, 0.0024, 0.5686], ["Ga", 0.1648, 0.3392, 0.567], ["Ga", 0.335, 0.6671, 0.5631], ["Ga", 0.3336, 0.1667, 0.568], ["Ga", 0.502, 0.5025, 0.5655], ["Ga", 0.6661, 0.8319, 0.5642], ["Ga", 0.497, 0.9983, 0.5682], ["Ga", 0.6663, 0.3312, 0.5663], ["Ga", 0.83, 0.6672, 0.5666], ["Ga", 0.83, 0.1633, 0.5659], ["N", 0.1639, 0.6636, 0.5526], ["N", 0.3315, 0.0, 0.554], ["N", 0.1674, 0.1703, 0.5557], ["N", 0.3337, 0.4983, 0.553], ["N", 0.502, 0.838, 0.5527], ["N", 0.4996, 0.3332, 0.5541], ["N", 0.6668, 0.6659, 0.5513], ["N", 0.8338, 0.9989, 0.553], ["N", 0.6635, 0.1635, 0.5536], ["N", 0.832, 0.5005, 0.5543], ["N", 0.0007, 0.8353, 0.5555], ["N", 0.9967, 0.3302, 0.5528], ["Ga", 0.1658, 0.6665, 0.5136], ["Ga", 0.3336, 0.0002, 0.5146], ["Ga", 0.1669, 0.1672, 0.5152], ["Ga", 0.3333, 0.4991, 0.5137], ["Ga", 0.5011, 0.8354, 0.5137], ["Ga", 0.4997, 0.333, 0.5144], ["Ga", 0.6668, 0.6665, 0.5131], ["Ga", 0.834, 0.0001, 0.514], ["Ga", 0.6659, 0.1655, 0.5143], ["Ga", 0.8329, 0.5002, 0.5143], ["Ga", 0.0002, 0.8341, 0.515], ["Ga", 0.9996, 0.3326, 0.5138], ["N", 0.0, 0.5, 0.501], ["N", 0.1667, 0.8333, 0.501], ["N", 0.0, 0.0, 0.501], ["N", 0.1667, 0.3333, 0.501], ["N", 0.3333, 0.6667, 0.501], ["N", 0.3333, 0.1667, 0.501], ["N", 0.5, 0.5, 0.501], ["N", 0.6667, 0.8333, 0.501], ["N", 0.5, 0.0, 0.501], ["N", 0.6667, 0.3333, 0.501], ["N", 0.8333, 0.6667, 0.501], ["N", 0.8333, 0.1667, 0.501], ["Ga", 0.0, 0.5, 0.4615], ["Ga", 0.1667, 0.8333, 0.4615], ["Ga", 0.0, 0.0, 0.4615], ["Ga", 0.1667, 0.3333, 0.4615], ["Ga", 0.3333, 0.6667, 0.4615], ["Ga", 0.3333, 0.1667, 0.4615], ["Ga", 0.5, 0.5, 0.4615], ["Ga", 0.6667, 0.8333, 0.4615], ["Ga", 0.5, 0.0, 0.4615], ["Ga", 0.6667, 0.3333, 0.4615], ["Ga", 0.8333, 0.6667, 0.4615], ["Ga", 0.8333, 0.1667, 0.4615], ["N", 0.1667, 0.6667, 0.4486], ["N", 0.3333, 1.0, 0.4486], ["N", 0.1667, 0.1667, 0.4486], ["N", 0.3333, 0.5, 0.4486], ["N", 0.5, 0.8333, 0.4486], ["N", 0.5, 0.3333, 0.4486], ["N", 0.6667, 0.6667, 0.4486], ["N", 0.8333, 1.0, 0.4486], ["N", 0.6667, 0.1667, 0.4486], ["N", 0.8333, 0.5, 0.4486], ["N", 0.0, 0.8333, 0.4486], ["N", 1.0, 0.3333, 0.4486], ["Ga", 0.1667, 0.6667, 0.4091], ["Ga", 0.3333, 1.0, 0.4091], ["Ga", 0.1667, 0.1667, 0.4091], ["Ga", 0.3333, 0.5, 0.4091], ["Ga", 0.5, 0.8333, 0.4091], ["Ga", 0.5, 0.3333, 0.4091], ["Ga", 0.6667, 0.6667, 0.4091], ["Ga", 0.8333, 1.0, 0.4091], ["Ga", 0.6667, 0.1667, 0.4091], ["Ga", 0.8333, 0.5, 0.4091], ["Ga", 0.0, 0.8333, 0.4091], ["Ga", 1.0, 0.3333, 0.4091], ["N", 0.0, 0.5, 0.3962], ["N", 0.1667, 0.8333, 0.3962], ["N", 0.0, 0.0, 0.3962], ["N", 0.1667, 0.3333, 0.3962], ["N", 0.3333, 0.6667, 0.3962], ["N", 0.3333, 0.1667, 0.3962], ["N", 0.5, 0.5, 0.3962], ["N", 0.6667, 0.8333, 0.3962], ["N", 0.5, 0.0, 0.3962], ["N", 0.6667, 0.3333, 0.3962], ["N", 0.8333, 0.6667, 0.3962], ["N", 0.8333, 0.1667, 0.3962], ["Ga", 0.0, 0.5, 0.3567], ["Ga", 0.1667, 0.8333, 0.3567], ["Ga", 0.0, 0.0, 0.3567], ["Ga", 0.1667, 0.3333, 0.3567], ["Ga", 0.3333, 0.6667, 0.3567], ["Ga", 0.3333, 0.1667, 0.3567], ["Ga", 0.5, 0.5, 0.3567], ["Ga", 0.6667, 0.8333, 0.3567], ["Ga", 0.5, 0.0, 0.3567], ["Ga", 0.6667, 0.3333, 0.3567], ["Ga", 0.8333, 0.6667, 0.3567], ["Ga", 0.8333, 0.1667, 0.3567], ["N", 0.1667, 0.6667, 0.3437], ["N", 0.3333, 1.0, 0.3437], ["N", 0.1667, 0.1667, 0.3437], ["N", 0.3333, 0.5, 0.3437], ["N", 0.5, 0.8333, 0.3437], ["N", 0.5, 0.3333, 0.3437], ["N", 0.6667, 0.6667, 0.3437], ["N", 0.8333, 1.0, 0.3437], ["N", 0.6667, 0.1667, 0.3437], ["N", 0.8333, 0.5, 0.3437], ["N", 0.0, 0.8333, 0.3437], ["N", 1.0, 0.3333, 0.3437], ["H", 0.3333, 1.0, 0.3232], ["H", 0.1667, 0.1667, 0.3232], ["H", 0.3333, 0.5, 0.3232], ["H", 0.5, 0.8333, 0.3232], ["H", 0.6667, 0.6667, 0.3232], ["H", 0.6667, 0.1667, 0.3232], ["H", 0.8333, 0.5, 0.3232], ["H", 0.0, 0.8333, 0.3232], ["H", 1.0, 0.3333, 0.3232], ["Ga", 0.999, 0.4986, 0.9999], ["Ga", 0.1683, 0.8316, 0.997], ["Ga", 0.9956, 0.9983, 0.9972], ["Ga", 0.1703, 0.3376, 0.999], ["Ga", 0.3344, 0.6675, 0.0023], ["Ga", 0.3364, 0.1694, 0.9987], ["Ga", 0.501, 0.5027, 0.002], ["Ga", 0.6686, 0.8341, 0.0026], ["Ga", 0.503, 0.0039, 1.0], ["Ga", 0.6713, 0.336, 0.0033], ["Ga", 0.8316, 0.6671, 0.0019], ["Ga", 0.8318, 0.1604, 0.9979], ["N", 0.1657, 0.6666, 0.0124], ["N", 0.3325, 0.0001, 0.0115], ["N", 0.1672, 0.1669, 0.0103], ["N", 0.3329, 0.4998, 0.0148], ["N", 0.5004, 0.8372, 0.013], ["N", 0.5009, 0.3346, 0.0133], ["N", 0.6662, 0.6662, 0.0146], ["N", 0.8366, 0.001, 0.014], ["N", 0.6703, 0.167, 0.0133], ["N", 0.8366, 0.5025, 0.0145], ["N", 0.0036, 0.8354, 0.0112], ["N", 0.9997, 0.3305, 0.0112], ["Ga", 0.1658, 0.667, 0.052], ["Ga", 0.3328, 0.9997, 0.0516], ["Ga", 0.1663, 0.1665, 0.0511], ["Ga", 0.3328, 0.4995, 0.0532], ["Ga", 0.5002, 0.8344, 0.0526], ["Ga", 0.4995, 0.3333, 0.0527], ["Ga", 0.6666, 0.6665, 0.0533], ["Ga", 0.8348, 0.0011, 0.0525], ["Ga", 0.6678, 0.1659, 0.0525], ["Ga", 0.8343, 0.5007, 0.0532], ["Ga", 0.0014, 0.8347, 0.0514], ["Ga", 0.9996, 0.3324, 0.0514], ["N", 0.0, 0.5, 0.0653], ["N", 0.1667, 0.8333, 0.0653], ["N", 0.0, 0.0, 0.0653], ["N", 0.1667, 0.3333, 0.0653], ["N", 0.3333, 0.6667, 0.0653], ["N", 0.3333, 0.1667, 0.0653], ["N", 0.5, 0.5, 0.0653], ["N", 0.6667, 0.8333, 0.0653], ["N", 0.5, 0.0, 0.0653], ["N", 0.6667, 0.3333, 0.0653], ["N", 0.8333, 0.6667, 0.0653], ["N", 0.8333, 0.1667, 0.0653], ["Ga", 0.0, 0.5, 0.1049], ["Ga", 0.1667, 0.8333, 0.1049], ["Ga", 0.0, 0.0, 0.1049], ["Ga", 0.1667, 0.3333, 0.1049], ["Ga", 0.3333, 0.6667, 0.1049], ["Ga", 0.3333, 0.1667, 0.1049], ["Ga", 0.5, 0.5, 0.1049], ["Ga", 0.6667, 0.8333, 0.1049], ["Ga", 0.5, 0.0, 0.1049], ["Ga", 0.6667, 0.3333, 0.1049], ["Ga", 0.8333, 0.6667, 0.1049], ["Ga", 0.8333, 0.1667, 0.1049], ["N", 0.1667, 0.6667, 0.1178], ["N", 0.3333, 1.0, 0.1178], ["N", 0.1667, 0.1667, 0.1178], ["N", 0.3333, 0.5, 0.1178], ["N", 0.5, 0.8333, 0.1178], ["N", 0.5, 0.3333, 0.1178], ["N", 0.6667, 0.6667, 0.1178], ["N", 0.8333, 1.0, 0.1178], ["N", 0.6667, 0.1667, 0.1178], ["N", 0.8333, 0.5, 0.1178], ["N", 0.0, 0.8333, 0.1178], ["N", 1.0, 0.3333, 0.1178], ["Ga", 0.1667, 0.6667, 0.1573], ["Ga", 0.3333, 1.0, 0.1573], ["Ga", 0.1667, 0.1667, 0.1573], ["Ga", 0.3333, 0.5, 0.1573], ["Ga", 0.5, 0.8333, 0.1573], ["Ga", 0.5, 0.3333, 0.1573], ["Ga", 0.6667, 0.6667, 0.1573], ["Ga", 0.8333, 1.0, 0.1573], ["Ga", 0.6667, 0.1667, 0.1573], ["Ga", 0.8333, 0.5, 0.1573], ["Ga", 0.0, 0.8333, 0.1573], ["Ga", 1.0, 0.3333, 0.1573], ["N", 0.0, 0.5, 0.1702], ["N", 0.1667, 0.8333, 0.1702], ["N", 0.0, 0.0, 0.1702], ["N", 0.1667, 0.3333, 0.1702], ["N", 0.3333, 0.6667, 0.1702], ["N", 0.3333, 0.1667, 0.1702], ["N", 0.5, 0.5, 0.1702], ["N", 0.6667, 0.8333, 0.1702], ["N", 0.5, 0.0, 0.1702], ["N", 0.6667, 0.3333, 0.1702], ["N", 0.8333, 0.6667, 0.1702], ["N", 0.8333, 0.1667, 0.1702], ["Ga", 0.0, 0.5, 0.2097], ["Ga", 0.1667, 0.8333, 0.2097], ["Ga", 0.0, 0.0, 0.2097], ["Ga", 0.1667, 0.3333, 0.2097], ["Ga", 0.3333, 0.6667, 0.2097], ["Ga", 0.3333, 0.1667, 0.2097], ["Ga", 0.5, 0.5, 0.2097], ["Ga", 0.6667, 0.8333, 0.2097], ["Ga", 0.5, 0.0, 0.2097], ["Ga", 0.6667, 0.3333, 0.2097], ["Ga", 0.8333, 0.6667, 0.2097], ["Ga", 0.8333, 0.1667, 0.2097], ["N", 0.1667, 0.6667, 0.2226], ["N", 0.3333, 1.0, 0.2226], ["N", 0.1667, 0.1667, 0.2226], ["N", 0.3333, 0.5, 0.2226], ["N", 0.5, 0.8333, 0.2226], ["N", 0.5, 0.3333, 0.2226], ["N", 0.6667, 0.6667, 0.2226], ["N", 0.8333, 1.0, 0.2226], ["N", 0.6667, 0.1667, 0.2226], ["N", 0.8333, 0.5, 0.2226], ["N", 0.0, 0.8333, 0.2226], ["N", 1.0, 0.3333, 0.2226], ["H", 0.3333, 1.0, 0.2432], ["H", 0.1667, 0.1667, 0.2432], ["H", 0.3333, 0.5, 0.2432], ["H", 0.5, 0.8333, 0.2432], ["H", 0.6667, 0.6667, 0.2432], ["H", 0.6667, 0.1667, 0.2432], ["H", 0.8333, 0.5, 0.2432], ["H", 0.0, 0.8333, 0.2432], ["H", 1.0, 0.3333, 0.2432], ["O", 0.7856, 0.0743, 0.9091], ["O", 0.1825, 0.82, 0.9597], ["Nb", 0.1268, 0.285, 0.8438], ["O", 0.581, 0.5748, 0.9041], ["O", 0.7068, 0.1648, 0.7224], ["Nb", 0.6928, 0.5069, 0.8832], ["O", 0.798, 0.2797, 0.8694], ["Nb", 0.5406, 0.0646, 0.6956], ["O", 0.1106, 0.7279, 0.7154], ["O", 0.3587, 0.0424, 0.8693], ["O", 0.2721, 0.4533, 0.8541], ["O", 0.4443, 0.6121, 0.6799], ["O", 0.5893, 0.9224, 0.6929], ["O", 0.1673, 0.5683, 0.6375], ["Nb", 0.6028, 0.8031, 0.6664], ["O", 0.81, 0.1149, 0.9619], ["O", 0.6515, 0.2924, 0.6031], ["O", 0.656, 0.6809, 0.643], ["O", 0.8758, 0.0974, 0.7753], ["O", 0.1763, 0.638, 0.9035], ["P", 0.6002, 0.3754, 0.6795], ["O", 0.4401, 0.6739, 0.8816], ["P", 0.8899, 0.4114, 0.8521], ["O", 0.9997, 0.9326, 0.8668], ["O", 0.3795, 0.1931, 0.9613], ["O", 0.0753, 0.1466, 0.6568], ["Nb", 0.1969, 0.0697, 0.8749], ["O", 0.5657, 0.0118, 0.8731], ["Nb", 0.2424, 0.6066, 0.8699], ["Nb", 0.9996, 0.1244, 0.7446], ["O", 0.5184, 0.0483, 0.9628], ["P", 0.507, 0.6588, 0.9073], ["O", 0.1989, 0.1647, 0.8412], ["O", 0.9682, 0.4918, 0.9631], ["O", 0.6671, 0.802, 0.6006], ["Nb", 0.9182, 0.1045, 0.6296], ["O", 0.7711, 0.97, 0.6495], ["O", 0.554, 0.254, 0.6992], ["O", 0.3723, 0.8943, 0.9075], ["O", 0.7587, 0.0989, 0.8271], ["O", 0.0439, 0.4539, 0.8574], ["P", 0.8257, 0.2855, 0.7381], ["P", 0.3477, 0.5197, 0.9548], ["O", 0.5394, 0.3251, 0.6515], ["O", 0.8589, 0.3801, 0.8222], ["O", 0.9618, 0.2802, 0.7356], ["P", 0.0733, 0.433, 0.6209], ["O", 0.8389, 0.6849, 0.7222], ["Nb", 0.8456, 0.5282, 0.9439], ["Nb", 0.5064, 0.1713, 0.6238], ["O", 0.3544, 0.6898, 0.5992], ["O", 0.681, 0.8305, 0.9665], ["Nb", 0.2962, 0.7646, 0.6253], ["O", 0.824, 0.1407, 0.6025], ["Nb", 0.1715, 0.8788, 0.6876], ["O", 0.5204, 0.1509, 0.9077], ["O", 0.7848, 0.7042, 0.8702], ["O", 0.5897, 0.7957, 0.9209], ["O", 0.1436, 0.1605, 0.7627], ["P", 0.8636, 0.8314, 0.7121], ["P", 0.4024, 0.4751, 0.695], ["Nb", 0.7742, 0.0909, 0.8731], ["O", 0.3569, 0.9612, 0.7065], ["P", 0.1722, 0.185, 0.6809], ["O", 0.2401, 0.0921, 0.6806], ["O", 0.5386, 0.0904, 0.659], ["O", 0.3592, 0.1688, 0.6055], ["O", 0.1569, 0.9286, 0.9062], ["O", 0.8038, 0.636, 0.9654], ["O", 0.963, 0.9879, 0.9605], ["O", 0.8685, 0.9205, 0.736], ["O", 0.7462, 0.7993, 0.693], ["O", 0.5629, 0.3846, 0.8639], ["Nb", 0.855, 0.2136, 0.8003], ["O", 0.99, 0.0275, 0.6054], ["O", 0.1589, 0.3843, 0.6036], ["O", 0.4755, 0.5126, 0.9651], ["O", 0.6804, 0.3407, 0.9657], ["O", 0.8611, 0.5232, 0.8632], ["O", 0.2933, 0.3439, 0.6761], ["O", 0.5433, 0.4679, 0.6916], ["O", 0.4747, 0.9986, 0.606], ["O", 0.2122, 0.3843, 0.9619], ["O", 0.9847, 0.314, 0.6404], ["O", 0.2676, 0.7363, 0.8483], ["O", 0.1878, 0.8074, 0.6031], ["O", 0.4741, 0.8116, 0.6448], ["Nb", 0.169, 0.7893, 0.9222], ["P", 0.8532, 0.8556, 0.8793], ["O", 0.7669, 0.9141, 0.8657], ["O", 0.9783, 0.1855, 0.8674], ["O", 0.096, 0.1751, 0.7071], ["O", 0.9642, 0.6611, 0.9196], ["O", 0.5314, 0.5352, 0.6023], ["P", 0.6621, 0.6697, 0.6125], ["Nb", 0.8007, 0.9607, 0.9423], ["Nb", 0.5307, 0.1978, 0.9454], ["O", 0.9935, 0.7015, 0.6724], ["O", 0.7862, 0.2807, 0.7681], ["O", 0.758, 0.4678, 0.6792], ["O", 0.3537, 0.4599, 0.7227], ["O", 0.8644, 0.4298, 0.7261], ["O", 0.8605, 0.8768, 0.9098], ["Nb", 0.9276, 0.5992, 0.7034], ["O", 0.0476, 0.2932, 0.8108], ["O", 0.0103, 0.9061, 0.6998], ["O", 0.7029, 0.4154, 0.9171], ["P", 0.4526, 0.0193, 0.8889], ["O", 0.7944, 0.6655, 0.6034], ["O", 0.3418, 0.6475, 0.9654], ["O", 0.2297, 0.2033, 0.8964], ["O", 0.9846, 0.4697, 0.6023], ["O", 0.3652, 0.5428, 0.9237], ["O", 0.2508, 0.8569, 0.6572]]}, "definitions": "The barrier for holes is the channel's valence edge less the insulator's, and that for electrons is the insulator's conduction edge less the channel's. By our own rule, the glass's valence edge passes over one filled level for every 20 anions, which in oxides usually puts it 0.2 to 0.7 eV under the highest, and with nitrogen can put it further. Its conduction edge passes over up to as many empty levels that are spread over fewer than ten atoms.", "run_times": ["r²SCAN and HSE06 on the channel's crystal (4 atoms): 11 s on 16 vCPUs (Intel Xeon).", "melt, quench and vibrations of the glass with PET-MAD, 6 runs (105 atoms): 1,366 to 2,475 s each on 4 vCPUs (AMD EPYC).", "r²SCAN relaxation of the glass in the DFT code, 6 runs (105 atoms): 176 to 1,262 s each on 16 vCPUs (AMD EPYC, Intel Xeon).", "levels of the glass in the DFT code, once with HSE06 and twice with dielectric-dependent PBE0, 6 runs (105 atoms): 277 to 709 s each on 16 vCPUs (AMD EPYC, Intel Xeon).", "melt and quench of the insulator on the channel with PET-MAD, 10 runs (282 atoms): 1,297 to 1,551 s each on 16 vCPUs (AMD EPYC).", "r²SCAN relaxation of the stack in the DFT code, 10 runs (372 atoms): 467 to 1,531 s each on 16 vCPUs (Intel Xeon)."]}